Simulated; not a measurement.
{"reaction": "[Ru(CH₃N₅)(OH)(H₂O)₄]²⁺ + CH₂N₅⁻ ⇌ [Ru(CH₃N₅)₂(OH)₂(H₂O)₂]⁺ + H₂O", "what": "Binding of CH₂N₅⁻, to give Ru(III) with 2 × 5-aminotetrazolate, at a net charge of +1", "ligand": {"name": "5-aminotetrazolate", "as_a_neutral_molecule": "CH₃N₅", "SMILES_without_its_movable_protons,_and_with_its_donors_numbered": "Nc1[n-:1][n:2][n:3][n:4]1"}, "about": "An equilibrium in water at 25 °C and infinite dilution, of the sort that decides what wet etches, cleans and polishes dissolve and keep in solution. A complex here has one central atom, and is given in its lowest form found, with whatever number of bound waters that has. Ions and ligands are crossed to fill series, so many of these species would really precipitate, polymerise or react further, or form too slowly to be seen, and none of that is considered.", "series": ["Binding of CH₂N₅⁻, to give M(III) with 2 × 5-aminotetrazolate, at a net charge of +1", "Binding of L, with a charge of −1, to give Ru(III) with 2 × L, at a net charge of +1", "Binding of CH₂N₅⁻, to give Ru(III) with n × 5-aminotetrazolate, at a net charge of +3 − n"], "method": {"solvent": "There are two models of the water, both inside a continuum. The fuller one gives each solute 12 explicit outer waters, beyond any that are bound to its centre. The other has no outer waters. The continuum has no hydrogen bonds, and hydrates small or highly charged ions too weakly, so without outer waters a reaction that neutralises charge is often too favourable by many powers of ten.", "structures": "The learned potential OrbMol-v2, with a cheap continuum and corrections from DFT, searched the number of bound waters, the donors, the protons' places, the shape and the conformation. The lowest forms were then relaxed in B3LYP-D4 by PySCF, in C-PCM water with SMD's radii, with def2-SVP on H to F, def2-TZVP on heavier atoms (less the main groups' f functions), and diffuse functions on N, chalcogens and halogens. They were ranked by their free energy in ωB97M-V, the main method, less 8 kJ/mol for each bound water, which is our estimate of its gain from outer waters. The lowest was given outer waters, as were any close second and any likely form with one or two more bound waters, which may last only among outer ones. The lowest of those was then taken, by that method and the potential's vibrations, or by DFT's own where those were in doubt. It's used in every method. The model with no outer waters uses the form from which that cluster was begun, which needn't be its own lowest. Except under its clusters, a species is described below as it is with no outer waters.", "outer_waters": "The learned potential searched about 250 arrangements of the outer waters on that form, and B3LYP-D4 relaxed the whole of the likeliest cluster in which the solute keeps its protons and ligands. Its vibrations are from one-sided differences of DFT's forces, less the potential's estimate of their anharmonic error. A solute X has the chemical potential of X(H₂O)₁₂, less that of (H₂O)₁₂ at a twelfth of the liquid's concentration. One minimum so stands for the liquid's many arrangements. Bound waters may come off as it relaxes, which leaves more than 12 outer ones, and those further ones are subtracted at water's own chemical potential. The solute's conformation isn't searched again among the waters, so it may keep an inner hydrogen bond that they would really open. A free ligand, or an ion with only water's ligands, usually has the mean of two or three independent searches. Any CCSD(T) value with outer waters is ωB97M-V's, plus what CCSD(T) changes in the reaction without them, in which each proton is for this counted as H₃O⁺ less H₂O. There is none if a species has another form among the waters.", "free_energies": "All methods share the terms for nuclear motion: a rigid rotor with B3LYP-D4's unscaled harmonic vibrations, from differences of its forces, with Grimme's free-rotor entropy for modes under about 100 cm⁻¹. Small imaginary wavenumbers, which waters' nearly free turns often give, count as real. The terms include the spin's multiplicity and the symmetry number, which for a complex and its clusters is that of its donors on the nearest ideal polyhedron, halved if it's chiral and its ligand isn't. A linear complex has the whole molecule's, if that is larger. Other forms, conformers and orbital degeneracy aren't counted. Solutes are at 1 mol/L, and water is the pure liquid.", "energies": "Final energies are single points by PySCF, in the def2-TZVPD basis with density fitting, in SMD's continuum of water at 25 °C, with SMD18's radii for Br and I and at least 2 Å for each metal. Elements past Kr have def2's scalar-relativistic core potentials, and there is no other relativity, no spin–orbit coupling and no counterpoise correction. The second continuum is C-PCM, with 1.2 times the van der Waals radii (1.32 Å for H, and at least 2.4 Å for metals) and no surface tensions. The values in a vacuum are on the same structures. There most ions with two or more negative charges don't bind their last electrons, which only the basis holds in. Open shells are unrestricted. Several fillings of the centre's open shell were tried where its levels lie close.", "water": "With outer waters, a water molecule's chemical potential is the step from (H₂O)₁₂ to (H₂O)₁₃, by the means of about 16 searches of each. Without them, it's that of one molecule in the continuum, at 55.34 mol/L.", "properties": "Charges, spins and Wiberg's bond orders are of ωB97M-V's orbitals in SMD, in intrinsic atomic orbitals that are built on the free atoms' Hartree–Fock orbitals. The frontier levels are that calculation's too, where the lowest empty one is often a diffuse state, and the dipole is about the centre of mass.", "tests": "Of 464 species that were searched again with twice the starts, 13 came out over 14 kJ/mol lower with outer waters, which is 2.5 powers of ten in a constant, and 13 as much higher. The largest fall was 25 kJ/mol. Of 925 searches of outer waters on ions that had several, 1 ended over 25 kJ/mol above their middle one, or the lower of two. Such a stray is left out, but wouldn't be noticed in a complex with a ligand, which nearly always has only one. In 189 reactions with no outer waters, ωB97M-V/def2-QZVPPD was 2.9 kJ/mol from the main method on average (4.2% of their free energies' mean size). In 189 reactions with no outer waters, ωB97M-V by Psi4 was 0.9 kJ/mol from the main method on average (1.3% of their free energies' mean size).", "runs": "The runs below include those on rival forms, whose warnings needn't apply to the forms that are used."}, "results": [{"model": "with 12 outer waters", "equation": "[Ru(CH₃N₅)(OH)(H₂O)₄]²⁺ + CH₂N₅⁻ ⇌ [Ru(CH₃N₅)₂(OH)₂(H₂O)₂]⁺ + H₂O", "known_error": "Against 553 binding constants that were measured, or follow from measured constants, ωB97M-V's values with 12 outer waters were 2.5 powers of ten off on average (50% of their mean size), with a mean error of +1.8. The other methods' average misses were: PBE0-D3(BJ) 3.3, r²SCAN-D4 2.9, CCSD(T) 2.5 (on 131). Between like-charged cases that differ only in the ion or the ligand, the 2741 changes were off by 67% of their measured mean size, and 92% of the 1754 of a power of ten or more had the right sign. Within one oxidation state, the 2708 changes were off by 67% of their measured mean size, and 92% of the 1736 of a power of ten or more had the right sign. The check of ωB97M-V, whose marks were 2 powers of ten, 50% and 85%, was missed. For the 270 with a ligand that we class, like this one, as binding by one donor, the mean error was +0.3, with a standard deviation of 1.9. For the 137 with this case's charges, the mean error was +1.3, with a standard deviation of 2.0. Too few have this ion or this ligand to give an error for those.", "scatter": "Independent searches of one solute's outer waters scatter by about 6 kJ/mol, which here is a standard deviation of about 1.5 in the value.", "log₁₀ K of binding": {"ωB97M-V": 7.1, "PBE0-D3(BJ)": 6.6, "r²SCAN-D4": 8.8}, "agreement": "The 3 methods agree in sign, and span 2.2, or 31% of ωB97M-V's value. They share the structures and the model of the water, whose errors aren't in that spread."}, {"model": "with no outer waters", "equation": "[Ru(CH₃N₅)(OH)(H₂O)₄]²⁺ + CH₂N₅⁻ ⇌ [Ru(CH₃N₅)₂(OH)₂(H₂O)₂]⁺ + H₂O", "known_error": "Against 553 binding constants that were measured, or follow from measured constants, ωB97M-V's values with no outer waters were 9.3 powers of ten off on average (185% of their mean size), with a mean error of +9.3. The other methods' average misses were: PBE0-D3(BJ) 10.0, r²SCAN-D4 10.1, LC-ωPBE-D3(BJ) 10.4, CCSD(T) 9.1 (on 188). Between like-charged cases that differ only in the ion or the ligand, the 2741 changes were off by 121% of their measured mean size, and 93% of the 1754 of a power of ten or more had the right sign. Within one oxidation state, the 2708 changes were off by 120% of their measured mean size, and 93% of the 1736 of a power of ten or more had the right sign. The check of ωB97M-V, whose marks were 2 powers of ten, 50% and 85%, was missed. For the 270 with a ligand that we class, like this one, as binding by one donor, the mean error was +6.9, with a standard deviation of 5.1. For the 137 with this case's charges, the mean error was +7.7, with a standard deviation of 4.2. Too few have this ion or this ligand to give an error for those.", "log₁₀ K of binding": {"ωB97M-V": 14.4, "PBE0-D3(BJ)": 17.2, "r²SCAN-D4": 18.0, "LC-ωPBE-D3(BJ)": 16.7}, "agreement": "The 4 methods agree in sign, and span 3.6, or 25% of ωB97M-V's value. They share the structures and the model of the water, whose errors aren't in that spread.", "in_another_continuum": {"ωB97M-V in C-PCM": 20.3}}], "free_energy's_parts_kJ_per_mol": {"ωB97M-V energy in a vacuum": -974.4, "ωB97M-V SMD solvation": 864.6, "B3LYP-D4 nuclear motion, with spin and symmetry": 27.6, "total with no outer waters": -82.2, "ωB97M-V change to the model with outer waters": 41.9, "total with 12 outer waters": -40.3}, "species": [{"species": "[Ru(CH₃N₅)(OH)(H₂O)₄]²⁺", "spin": "doublet", "spins_tried": ["doublet"], "ωB97M-V_⟨S²⟩": 0.753, "coordination_number": 6, "shape": "octahedral", "opposite_each_other": ["H₂O and H₂O", "H₂O and OH", "H₂O and ring N (like atom 1) of CH₃N₅"], "bonds_to_the_centre": [{"donor": "ring N (like atom 1) of CH₃N₅", "B3LYP-D4_lengths_Å": [2.026], "ωB97M-V_bond_orders": [0.49]}, {"donor": "OH", "B3LYP-D4_lengths_Å": [1.914], "ωB97M-V_bond_orders": [0.8]}, {"donor": "H₂O", "B3LYP-D4_lengths_Å": [2.095, 2.111, 2.121, 2.129], "ωB97M-V_bond_orders": [0.34, 0.3, 0.3, 0.27]}], "ωB97M-V_charges_e": {"Ru": 1.31, "CH₃N₅": 0.34, "OH": -0.44, "H₂O, on average": 0.2}, "ωB97M-V_spin_on_the_centre": 0.83, "the_ligands'_movable_protons_are_on": {"ring N (like atom 1)": 1}, "most_positive_proton": {"on": "O", "ωB97M-V_charge_e": 0.448, "B3LYP-D4_bond_length_Å": 0.974}, "ωB97M-V_levels_eV": {"highest filled": -9.495, "lowest empty": -0.94}, "ωB97M-V_dipole_D": 10.76, "ωB97M-V_SMD_solvation_energy_kJ_per_mol": -912.0, "B3LYP-D4_zero_point_energy_kJ_per_mol": 478.7, "symmetry_number": 1, "searched": {"relaxations by the learned potential": 880, "constitutions ranked by DFT": 70, "forms that DFT began to relax": 25}, "other_forms": [{"form": "[Ru(CH₃N₅)(OH)(H₂O)₄]²⁺", "spin": "doublet", "shape": "octahedral", "donors": {"ring N (like atom 2) of CH₃N₅": 1, "H₂O": 4, "OH": 1}, "the_ligands'_movable_protons_are_on": {"ring N (like atom 1)": 1}, "free_energy_above_it_with_no_outer_waters_kJ_per_mol": {"ωB97M-V": 3.3, "PBE0-D3(BJ)": -2.1, "r²SCAN-D4": -9.4, "LC-ωPBE-D3(BJ)": 0.5}}], "forms_compared_with_outer_waters": {"about": "Each is from its own search, and as DFT left it. Their free energies are by ωB97M-V and the learned potential's vibrations, and are unsure by about 10 kJ/mol. ", "forms": [{"form": "[Ru(CH₃N₅)(OH)(H₂O)₄]²⁺", "spin": "doublet", "shape": "octahedral", "donors": {"ring N (like atom 1) of CH₃N₅": 1, "OH": 1, "H₂O": 4}, "the_ligands'_movable_protons_are_on": {"ring N (like atom 1)": 1}, "free_energy_kJ_per_mol": 0}, {"form": "[Ru(CH₃N₅)(OH)(H₂O)₄]²⁺", "spin": "doublet", "shape": "octahedral", "donors": {"ring N (like atom 2) of CH₃N₅": 1, "H₂O": 4, "OH": 1}, "the_ligands'_movable_protons_are_on": {"ring N (like atom 1)": 1}, "free_energy_kJ_per_mol": 17}]}, "its_clusters_with_outer_waters": [{"hydrogen_bonds_given_to_the_outer_waters": 10, "hydrogen_bonds_taken_from_them": 3, "ωB97M-V_charge_on_them_e": 0.58, "B3LYP-D4_bonds_to_the_centre_Å": {"ring N (like atom 1) of CH₃N₅": [2.047], "OH": [1.963], "H₂O": [2.067, 2.091, 2.105, 2.122]}, "ωB97M-V_chemical_potential_less_that_with_no_outer_waters_kJ_per_mol": -59.8}]}, {"species": "CH₂N₅⁻", "spin": "singlet", "most_positive_proton": {"on": "N", "ωB97M-V_charge_e": 0.323, "B3LYP-D4_bond_length_Å": 1.018}, "ωB97M-V_most_negative_donor's_charge_e": -0.46, "ωB97M-V_levels_eV": {"highest filled": -8.246, "lowest empty": 1.527}, "ωB97M-V_dipole_D": 6.86, "ωB97M-V_SMD_solvation_energy_kJ_per_mol": -283.6, "B3LYP-D4_zero_point_energy_kJ_per_mol": 131.9, "symmetry_number": 1, "searched": {"relaxations by the learned potential": 176, "constitutions ranked by DFT": 1, "forms that DFT began to relax": 3}, "its_clusters_with_outer_waters": [{"hydrogen_bonds_given_to_the_outer_waters": 1, "hydrogen_bonds_taken_from_them": 5, "ωB97M-V_charge_on_them_e": -0.41, "ωB97M-V_chemical_potential_less_that_with_no_outer_waters_kJ_per_mol": 4.0}, {"hydrogen_bonds_given_to_the_outer_waters": 1, "hydrogen_bonds_taken_from_them": 6, "ωB97M-V_charge_on_them_e": -0.39, "ωB97M-V_chemical_potential_less_that_with_no_outer_waters_kJ_per_mol": 0.6}, {"hydrogen_bonds_given_to_the_outer_waters": 2, "hydrogen_bonds_taken_from_them": 6, "ωB97M-V_charge_on_them_e": -0.38, "ωB97M-V_chemical_potential_less_that_with_no_outer_waters_kJ_per_mol": 3.7}]}, {"species": "[Ru(CH₃N₅)₂(OH)₂(H₂O)₂]⁺", "spin": "doublet", "spins_tried": ["doublet"], "ωB97M-V_⟨S²⟩": 0.753, "coordination_number": 6, "shape": "octahedral", "opposite_each_other": ["H₂O and OH", "H₂O and OH", "ring N (like atom 1) of CH₃N₅ and ring N (like atom 1) of CH₃N₅"], "bonds_to_the_centre": [{"donor": "ring N (like atom 1) of CH₃N₅", "B3LYP-D4_lengths_Å": [2.074, 2.075], "ωB97M-V_bond_orders": [0.38, 0.38]}, {"donor": "OH", "B3LYP-D4_lengths_Å": [1.958, 1.958], "ωB97M-V_bond_orders": [0.65, 0.65]}, {"donor": "H₂O", "B3LYP-D4_lengths_Å": [2.149, 2.149], "ωB97M-V_bond_orders": [0.26, 0.26]}], "ωB97M-V_charges_e": {"Ru": 1.24, "CH₃N₅, on average": 0.22, "H₂O, on average": 0.15, "OH, on average": -0.49}, "ωB97M-V_spin_on_the_centre": 0.86, "the_ligands'_movable_protons_are_on": {"ring N (like atom 1)": 2}, "most_positive_proton": {"on": "O", "ωB97M-V_charge_e": 0.439, "B3LYP-D4_bond_length_Å": 0.972}, "ωB97M-V_levels_eV": {"highest filled": -8.844, "lowest empty": -0.11}, "ωB97M-V_dipole_D": 3.14, "ωB97M-V_SMD_solvation_energy_kJ_per_mol": -300.2, "B3LYP-D4_zero_point_energy_kJ_per_mol": 551.4, "symmetry_number": 2, "searched": {"relaxations by the learned potential": 1232, "constitutions ranked by DFT": 117, "forms that DFT began to relax": 26}, "other_forms": [{"form": "[Ru(CH₂N₅)(CH₃N₅)(OH)(H₂O)₃]⁺", "spin": "doublet", "shape": "octahedral", "donors": {"ring N (like atom 1) of CH₂N₅": 1, "ring N (like atom 1) of CH₃N₅": 1, "H₂O": 3, "OH": 1}, "the_ligands'_movable_protons_are_on": {"ring N (like atom 1)": 1}, "free_energy_above_it_with_no_outer_waters_kJ_per_mol": {"ωB97M-V": 13.1, "PBE0-D3(BJ)": 21.3, "r²SCAN-D4": 26.9, "LC-ωPBE-D3(BJ)": 20.9}}], "B3LYP-D4_harmonic_wavenumbers_cm⁻¹": "18 28 49 53 131 137 161 164 175 176 191 207 230 239 242 249 255 266 270 277 313 314 333 334 336 364 380 462 464 536 566 576 578 582 587 627 632 696 697 750 753 754 760 770 772 940 944 1045 1046 1072 1073 1087 1089 1139 1146 1198 1199 1349 1351 1456 1457 1493 1496 1547 1549 1571 1576 1702 1707 3316 3322 3580 3581 3646 3646 3650 3653 3768 3770 3783 3786", "B3LYP-D4_atoms_Å": "Ru 0.000 0.000 0.000; N -0.967 1.930 -2.805; C -1.800 0.995 -2.362; N -1.592 0.169 -1.320; N -2.678 -0.631 -1.217; N -3.532 -0.355 -2.123; N -3.012 0.657 -2.854; H -1.226 2.533 -3.579; H -0.095 2.063 -2.275; N 0.950 0.956 3.275; C 1.793 0.221 2.559; N 1.593 -0.234 1.308; N 2.690 -0.942 0.956; N 3.545 -0.954 1.903; N 3.013 -0.236 2.918; H 1.198 1.275 4.206; H 0.067 1.226 2.820; O 1.011 -1.383 -1.297; O -0.958 1.092 1.313; O -0.969 -1.759 0.763; O 0.924 1.489 -0.874; H -3.519 1.055 -3.645; H 3.518 -0.099 3.794; H 1.930 -1.515 -0.994; H 1.058 -1.120 -2.231; H -1.804 1.409 0.962; H -1.888 -1.805 0.436; H -1.015 -1.821 1.732; H 1.762 1.695 -0.432", "forms_compared_with_outer_waters": {"about": "Each is from its own search, and as DFT left it. Their free energies are by ωB97M-V and the learned potential's vibrations, and are unsure by about 10 kJ/mol. ", "forms": [{"form": "[Ru(CH₃N₅)₂(OH)₂(H₂O)₂]⁺", "spin": "doublet", "shape": "octahedral", "donors": {"ring N (like atom 1) of CH₃N₅": 2, "H₂O": 2, "OH": 2}, "the_ligands'_movable_protons_are_on": {"ring N (like atom 1)": 2}, "free_energy_kJ_per_mol": 0}, {"form": "[Ru(CH₂N₅)(CH₃N₅)(OH)(H₂O)₃]⁺", "spin": "doublet", "shape": "octahedral", "donors": {"ring N (like atom 1) of CH₂N₅": 1, "ring N (like atom 1) of CH₃N₅": 1, "H₂O": 3, "OH": 1}, "the_ligands'_movable_protons_are_on": {"ring N (like atom 1)": 1}, "free_energy_kJ_per_mol": 4}]}, "its_clusters_with_outer_waters": [{"hydrogen_bonds_given_to_the_outer_waters": 6, "hydrogen_bonds_taken_from_them": 6, "ωB97M-V_charge_on_them_e": 0.17, "B3LYP-D4_bonds_to_the_centre_Å": {"ring N (like atom 1) of CH₃N₅": [2.068, 2.07], "OH": [1.965, 1.974], "H₂O": [2.112, 2.142]}, "ωB97M-V_chemical_potential_less_that_with_no_outer_waters_kJ_per_mol": -24.3}], "the_first_cluster's_B3LYP-D4_atoms_Å": "Ru 0.000 0.000 0.000; N -0.709 1.099 -3.264; C -1.733 0.947 -2.398; N -1.655 0.429 -1.164; N -2.909 0.373 -0.675; N -3.739 0.831 -1.538; N -3.033 1.191 -2.627; H -0.873 1.732 -4.044; H 0.197 1.210 -2.795; N 0.913 0.123 3.398; C 1.863 -0.173 2.480; N 1.663 -0.380 1.173; N 2.848 -0.764 0.646; N 3.750 -0.787 1.555; N 3.161 -0.426 2.711; H 1.256 0.522 4.271; H 0.106 0.612 2.987; O 0.734 -1.535 -1.252; O -0.622 1.288 1.360; O -1.193 -1.548 0.878; O 0.994 1.358 -1.014; H -3.442 1.760 -3.414; H 3.686 -0.218 3.597; H 1.703 -1.580 -1.282; H 0.372 -1.662 -2.179; H -1.409 1.803 1.097; H -2.102 -1.239 1.027; H -0.882 -1.947 1.744; H 1.863 1.573 -0.619; O 2.602 2.845 4.487; H 1.976 3.071 5.191; H 2.074 2.886 3.653; O -2.543 3.302 0.705; H -2.537 3.995 1.382; H -3.472 3.265 0.374; O -0.467 3.687 -1.136; H -1.209 3.550 -0.506; H 0.076 2.860 -1.078; O 1.219 3.072 2.093; H 0.498 2.439 1.800; H 0.876 3.961 1.924; O -1.441 4.304 -3.608; H -1.433 5.272 -3.633; H -1.103 4.061 -2.704; O -3.635 2.990 -4.552; H -4.441 3.510 -4.407; H -2.891 3.562 -4.230; O 3.280 2.431 0.389; H 3.575 3.243 -0.048; H 2.583 2.726 1.024; O -5.099 3.089 -0.351; H -4.943 2.225 -0.783; H -5.793 2.920 0.305; O -0.487 -1.920 -3.545; H -1.281 -2.197 -3.027; H -0.652 -0.995 -3.805; O -2.338 -2.808 -1.697; H -3.212 -2.387 -1.677; H -1.908 -2.514 -0.873; O 4.169 0.640 4.994; H 3.889 0.233 5.828; H 3.594 1.440 4.885; O -0.309 -2.521 3.171; H -1.013 -2.786 3.783; H 0.069 -1.699 3.550"}], "run_times": ["a search by a learned potential (OrbMol-v2, with a cheap continuum), with single points by B3LYP-D4 in C-PCM water in PySCF, 4 runs (27 to 32 atoms): 461 to 1,312 s each on 16 vCPUs (AMD EPYC, Intel Xeon).", "relaxation of the likeliest forms by B3LYP-D4 in C-PCM water, in PySCF, 9 runs (24 to 29 atoms): 338 to 2,969 s each on 16 vCPUs (AMD EPYC, Intel Xeon).", "a search by a learned potential (OrbMol-v2, with a cheap continuum), with single points and forces by B3LYP-D4 in C-PCM water in PySCF, 4 runs (24 to 32 atoms): 967 to 3,149 s each on 16 vCPUs (AMD EPYC, Intel Xeon).", "a search by a learned potential (OrbMol-v2, with a cheap continuum), with single points by B3LYP-D4 in C-PCM water in PySCF, 2 runs (3 to 8 atoms): 18 to 96 s each on 8 vCPUs (AMD EPYC).", "relaxation of the likeliest forms by B3LYP-D4 in C-PCM water, in PySCF, 2 runs (3 to 8 atoms): 17 to 67 s each on 4 vCPUs (AMD EPYC).", "vibrations by B3LYP-D4 in C-PCM water, in PySCF, 2 runs (3 to 8 atoms): 5 to 66 s each on 4 vCPUs (AMD EPYC).", "def2-TZVPD single points in PySCF, in four functionals in SMD water, and in ωB97M-V also in C-PCM and a vacuum, 11 runs (3 to 24 atoms): 11 to 1,645 s each on 4 vCPUs (AMD EPYC, Intel Xeon).", "vibrations by B3LYP-D4 in C-PCM water, in PySCF, 3 runs (24 atoms): 785 to 1,049 s each on 16 vCPUs (AMD EPYC).", "a search of outer waters by a learned potential (OrbMol-v2, with a cheap continuum), 7 runs (44 to 65 atoms): 732 to 2,035 s each on 32 vCPUs (AMD EPYC).", "relaxation with outer waters by B3LYP-D4 in C-PCM water, in PySCF, 4 runs (60 to 65 atoms): 1,467 to 2,081 s each on 32 vCPUs (AMD EPYC).", "def2-TZVPD single points in PySCF, in three functionals in SMD water, 4 runs (60 to 65 atoms): 1,349 to 2,114 s each on 32 vCPUs (AMD EPYC, Intel Xeon).", "vibrations with outer waters by B3LYP-D4 in C-PCM water, in PySCF, 15 runs (44 to 65 atoms): 1,327 to 3,771 s each on 32 vCPUs (AMD EPYC, Intel Xeon).", "relaxation with outer waters by B3LYP-D4 in C-PCM water, in PySCF, 3 runs (44 atoms): 413 to 615 s each on 16 vCPUs (AMD EPYC, Intel Xeon).", "def2-TZVPD single points in PySCF, in three functionals in SMD water, 3 runs (44 atoms): 691 to 751 s each on 16 vCPUs (Intel Xeon).", "def2-TZVPD single points in PySCF, in four functionals in SMD water, and in ωB97M-V also in C-PCM and a vacuum, 10 runs (29 atoms): 1,198 to 2,092 s each on 8 vCPUs (AMD EPYC, Intel Xeon).", "vibrations by B3LYP-D4 in C-PCM water, in PySCF, 2 runs (29 atoms): 1,273 to 1,375 s each on 32 vCPUs (AMD EPYC, Intel Xeon)."]}